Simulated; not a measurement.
{"formula": "KAsH2", "space_group": "Pmmn", "property": "electric field gradients and quadrupole couplings", "method": {"name": "r²SCAN", "program": "dft", "known_error": "In our tests on 74 crystals, 83 quadrupole couplings of various elements lay typically 10% from the measured ones, and within 25% four times in five, though small ones can be far off."}, "notes": ["The gradients are for atoms at rest. Vzz is the tensor's principal value of largest size. A coupling is the size of eQVzz/h, for the isotope's tabulated quadrupole moment Q (Stone, IAEA, INDC(NDS)-0833, 2021).", "Our tests had no ²H.", "The remaining notes are on the crystal's structure and ground state.", "The gap in r²SCAN is typically 20 to 30% too narrow, by our tests."], "caution": "Some of these results are doubtful; see the notes after them.", "structure": {"origin_choice": 2, "cell": {"a": 4.467, "b": 5.46, "c": 7.105}, "sites": [["K", "2a", 0.25, 0.25, 0.2454], ["As", "2a", 0.25, 0.25, 0.768], ["H", "4f", 0.0054, 0.25, 0.6184]], "relaxed_in": "r²SCAN", "starting_structure": "a calculated one from the Alexandria database"}, "values": {"sites": {"K": {"Vzz_1e21_V_per_m2": 0.65, "asymmetry": 0.95, "isotope": "39K", "quadrupole_coupling_size_MHz": 0.942, "highest_NQR_line_MHz": 0.537}, "As": {"Vzz_1e21_V_per_m2": -31.9, "asymmetry": 0.62, "Vzz_axis": "along b", "isotope": "75As", "quadrupole_coupling_size_MHz": 240, "highest_NQR_line_MHz": 128}, "H": {"Vzz_1e21_V_per_m2": 1.44, "asymmetry": 0.19, "isotope": "2H", "quadrupole_coupling_size_MHz": 0.099, "highest_NQR_line_MHz": 0.079}}}, "ground_state": {"method": "r²SCAN", "program": "dft", "energy_above_hull_meV_per_atom": 1, "magnetic_order": "none"}, "notes_on_the_results": {"notes": ["By Löwdin's projections, As's p orbital along the axis of Vzz holds 1.83 electrons, and the two across it 1.07 each on average. These counts move charge from anions to cations, so they compare only between sites with like neighbours, and to about 0.03 electron. In our tests such counts followed large changes of a gradient, but not always those of about 10%.", "Where the asymmetry is near 1, Vzz's sign and axis say little."]}, "run_times": {"this_property": ["r²SCAN single point with electric field gradients (8 atoms, 240 k-points): 11 s on 4 vCPUs (Intel Xeon).", "r²SCAN single point (8 atoms, 240 k-points): 13 s on 4 vCPUs (Intel Xeon).", "Together these used 96 vCPU-seconds."]}}